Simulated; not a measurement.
{"formula": "TlTbMgBr6", "space_group": "P-31c", "property": "refractive index and optical absorption", "method": {"name": "r²SCAN+rVV10 by independent particles, moved to HSE06's gap, without excitons, local fields, phonons or spin–orbit coupling", "program": "our DFT code", "known_error": "We have no test with 4f electrons held in the core, and in our tests on 54 other crystals with direct gaps over 1.2 eV, it missed the refractive index measured below the gap by 3% on average."}, "notes": ["If p, d or f levels of Tl form a band edge, spin–orbit coupling mixes them, which can brighten a weak or forbidden transition, though not one that parity forbids, and can shrink the spread between polarisations. The 4f electrons of Tb are held in the core, so every transition from or to them is missing, and the real crystal can absorb light below these onsets.", "The onsets rest on HSE06's gap, which is too narrow in such halides, and leave out excitons, which lower a real edge and so take back part of that error. In our tests on five, that gap lay from 1.5 eV under the measured edge of absorption to 0.3 above it.", "In our tests on five halides of Tl or Pb, HSE06's gap with the coupling was 0.4 to 1.0 eV narrower than the measured one.", "The remaining notes are on the crystal's structure and ground state.", "Tb is calculated as trivalent, with its 4f electrons held in the core, so their moment and levels are left out. Its PAW file is pslibrary's, regenerated with an added f projector that was set by agreement with VASP.", "The gap in r²SCAN+rVV10 is usually too narrow, but the 4f levels that are left out, above all Pr's and Tb's, can really lie inside a wide gap, and make the real one narrower still.", "With spin–orbit coupling a gap in r²SCAN+rVV10 is usually too narrow, so it needn't be nearer the real one than the gap without.", "The ground state's values with spin–orbit coupling are our DFT code's without it, plus the changes that VASP finds in r²SCAN, since our DFT code can't add it with our PAW files that hold 4f electrons in the core."], "caution": "Some of these results are doubtful; see the notes after them.", "values": {"refractive_index_at_long_wavelengths": 1.9, "electronic_permittivity": 3.6, "refractive_index_at_589_nm": 1.95, "birefringence_at_long_wavelengths": 0.006, "birefringence_at_589_nm": 0.005, "abbe_number": 24, "onset_of_direct_absorption_at_1_per_μm_eV": 4.82, "onset_above_band_gap_eV": 0.35, "onset_of_direct_absorption_at_10_per_μm_eV": 4.97, "direct_absorption_at_589_nm_per_μm": 0, "efficiency_of_an_ideal_solar_cell_0.5_μm_thick_by_direct_absorption_percent": 0.0}, "structure": {"cell": {"a": 7.103, "c": 13.893}, "sites": [["Tl", "2b", 0, 0, 0], ["Tb", "2c", "1/3", "2/3", 0.25], ["Mg", "2d", "2/3", "1/3", 0.25], ["Br", "12i", 0.0132, 0.3804, 0.636]], "relaxed_in": "r²SCAN+rVV10", "starting_structure": "a calculated one from the Alexandria database"}, "ground_state": {"method": "r²SCAN+rVV10", "program": "our DFT code", "energy_above_hull_meV_per_atom": 31, "magnetic_order_without_4f_moments": "none"}, "notes_on_the_results": {"notes": ["Every transition is moved up by 0.53 eV, which makes the least direct gap 4.47 eV, as in HSE06. That is also its band gap.", "The transition across r²SCAN+rVV10's least direct gap, at Γ, is weak: its Kane energy 2|p|²/m is 0.22 eV, as a mean over polarisations (0.00 across c and 0.65 along c). The first transition at that point whose mean Kane energy is 1 eV or more lies 0.88 eV higher.", "Direct absorption that is under 1 per μm, but can still matter in a thick piece, begins at the least direct gap of 4.47 eV.", "Some polarisation reaches 1 per μm at 4.80 eV, and at 4.91 eV all of them do, a spread of 0.11 eV. By axis, it is first reached at 4.80 eV across c and 4.91 eV along c.", "Up to 11 eV, the mean ε₂, smoothed by 0.1 eV, has peaks of 2.4 at 5.2 eV, 6.3 at 6.0 eV and 4.4 at 9.7 eV.", "Spin–orbit coupling, which is left out, narrows the least direct gap by an estimated 0.13 eV, and may move the onsets by as much.", "The remaining notes are on the crystal's structure and ground state.", "The ground state's band edges weren't searched for again with spin–orbit coupling, so its gap with that may be too wide."]}, "run_times": {"this_property": ["Our DFT code, HSE06 single point with band energies (18 atoms, 12 k-points, bands at 4 k-points): 3.4 min on 16 vCPUs (Intel Xeon).", "Our DFT code, r²SCAN+rVV10 single point with independent-particle optics (18 atoms, 32 k-points, 190 bands, k·p interpolation between the k-points): 2.9 min on 4 vCPUs (Intel Xeon).", "Our DFT code, r²SCAN+rVV10 single point with independent-particle optics (18 atoms, 32 k-points, 1 k-point for the optics, 59 empty bands): 72 s on 4 vCPUs (Intel Xeon).", "Together these used 70 vCPU-minutes."]}}